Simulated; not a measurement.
{"defect": "a vacancy of O", "place": "2.1 Å into the amorphous Al₂O₃ from interface 2, the lower As-terminated (001) face of In₀.₅Ga₀.₅As under Al₂O₃", "stack": "Al₂O₃ on As-terminated In₀.₅Ga₀.₅As(001)", "series": ["the O vacancy in a stack of Al₂O₃ on As-terminated In₀.₅Ga₀.₅As(001), by its depth at interface 2, the lower As-terminated (001) face of In₀.₅Ga₀.₅As under Al₂O₃"], "model": "The clean cell has 247 atoms and is 11.8 × 11.7 Å in the plane. It repeats 20 Å of In₀.₅Ga₀.₅As and 12 Å of amorphous Al₂O₃, with no vacuum. The cell is a periodic stack of 20 Å of In₀.₅Ga₀.₅As(001), at its own r²SCAN lattice in the plane, and 12 Å of amorphous Al₂O₃, of about 3.2 g/cm³. The alloy is ordered, with In and Ga in alternate planes that are normal to the interface. The channel's two faces have 13 As–Al and 4 As–H bonds, and 4 As–As between their own atoms. The film has just enough oxygen to close every shell. The learned potentials NEP89 and PET-MAD melted the film and cooled it over about 110 ps, with restraints that kept the faces' chosen bonds, the layers and a small dipole, and kept it from crystallising. It was chosen from several such quenches for a clean gap and a weak field in the channel, in r²SCAN. r²SCAN made and undid 12 defects in it, to let it settle, and relaxed its atoms and its period. A real interface has many local structures, and this is only one model. Its faces' As was allowed to bond to the film's metal but not to O, which sets a large dipole. Seven As atoms there are threefold. In HSE06 the film's bands, and probably its defects' levels with them, lie 1.7 eV lower against the channel than on a cation-terminated (001) face, and the barrier for electrons is 1.1 eV in place of 2.8. Measured barriers are nearer the latter.", "method": "Plane-wave PAW DFT in our DFT code, with waves that fade out about a cutoff of 510 eV and end at 561, the one k-point (¼, ¼, ¼) and 0.01 eV of Gaussian smearing. The meta-GGA r²SCAN and the screened hybrid HSE06 each relaxed all the atoms, at a fixed lattice. The learned potential PET-MAD, which knows no charge, relaxed 44 starts near this site and proposed 15 forms. Rough neutral single points, and then the relaxed states' orbitals, suggested which charges could be stable with the Fermi level between about -1.6 and 1.8 eV on HSE06's scale below. No charge past ±4 was tried, nor past ±2 in a cell that differs from the clean one only by an O atom or an added H. r²SCAN relaxed the likeliest forms, and some that were built by rule, with the charge +2, +1, 0, −1 or −2. In each charge that it held, it also relaxed any new form among the lowest two that another learned potential found from those forms and 32 or more distortions. That search had two rounds, whose starts and forms are counted together, repeats included. The second had more and other distortions, and handed up to twice as many forms to r²SCAN. HSE06 relaxed the lowest of them and further starts, with the charge 0. Each charge's lowest state was then solved again, in every functional, with a free spin and a search for lower electronic states. A charge counts only if it stays at the defect. Its periodic images are removed by this study's own solution of Komsa and Pasquarello's model, with a Gaussian charge and a fitted dipole between layers of calculated permittivity, lined up at the far atoms. As a check, HSE06 relaxed each state again in a cell of twice the area, without that search. A layer's band edges are calculated apart, in the same functional on a k-mesh, and lined up by the potential at its inner atoms. They are the bulk material's, and lack a thin layer's confinement, though a monolayer's are those of the lone sheet. A crystal's have r²SCAN's shift from spin–orbit coupling, which nothing else has, and a glass's lie in the tails of its bands. No energy has vibrations or temperature.", "known_errors": "Against 10 measured levels of dangling bonds at Si and SiC under SiO₂, HSE06 was 0.58 eV off on average (28% of the gap). That failed our check, as it did no better between like cases than predicting no change. On Si its +1/0 levels were on average 0.31 eV too low (28%), and its 0/−1 levels 0.13 eV too high (12%). On SiC those of a C adatom over a second-layer C, which may not be the measured centre, were 2.01 eV too high (62%). Against 46 measured levels of main-group defects in bulk crystals, placed in the middle of such stacks' channels, HSE06 gave a value for 43, and was 0.13 eV off on average (7% of the gap). That missed our marks, but beat predicting no change between like cases. Against 24 measured levels of transition metals placed likewise, HSE06 was 0.18 eV off on average (13% of the gap). That passed our check. Against 9 measured levels in insulators, which are less surely assigned, HSE06 gave a value for 7, and was 0.54 eV off on average (8% of the insulator's calculated gap), mostly too low. That missed our marks, but beat predicting no change between like cases. Against 36 measured valence offsets at insulators, HSE06 was 0.73 eV off on average (36% of their size), mostly too low. That missed our marks, but beat predicting no change between like cases. HSE06's isotropic hyperfine couplings were a median of 22% from 9 measured ones. That missed our marks, but beat predicting no change between like cases. This stack's HSE06 barrier for holes from In₀.₅Ga₀.₅As into amorphous Al₂O₃, as a mean over its interfaces, is 1.17 eV (44%) over one laboratory's measurement. This stack's HSE06 barrier for electrons from the valence edge of In₀.₅Ga₀.₅As into amorphous Al₂O₃, as a mean over its interfaces, is 1.76 eV (52%) under the median of 2 laboratories' measurements. A 4×4 k-mesh moved r²SCAN's formation energies of seven defects by up to 0.03 eV (about 1%) in a stack on Si that is 12 Å wide, and a Si vacancy's by 0.18 eV (about 5%) in one of 11 Å. The search for forms had one round unless the method says two, and it can miss a lower one, above all in a glass. After one round, a harder search put some charge over 0.1 eV lower in r²SCAN in 18 of 70 random defects, by 0.55 eV on average (19% of those formation energies) and up to 1.3. After two, a third round did so in 8 of 50 others, by 0.47 eV on average (23% of those formation energies) and up to 1.0. A state with fewer than two unpaired electrons had our DFT code's light search for lower electronic states, and its standard one lowered none of 180 such states. In 139 defects, VASP's r²SCAN levels on the same structures differed by 0.02 eV on average (0.8% of the first layer's HSE06 gap).", "notes": ["No vacancy was annealed. An ionic glass can close up around an ionised one, so charge +2 may reach lower forms, which would raise its levels. In two bulk cells of amorphous IGZO, anneals gained 0.5 to 0.9 eV, though much of that may have been the glass's own ageing.", "Other charges were tried only in r²SCAN, which gave none that HSE06 took up. This cell can't show a shallow level.", "The defect may have further levels in its own layer's wider gap, since a charge whose orbital lies in the bands of In₀.₅Ga₀.₅As can't be kept on it here."], "conventions": "Edges, levels and orbitals count from each functional's own valence edge of In₀.₅Ga₀.₅As, where that layer comes nearest to the defect. A formation energy has the Fermi level there, and exchanges atoms with O₂ molecules. Atoms keep their numbers in the clean stack. The near atoms' places count from the defect's centre, with z across the layers. Each is at its periodic image nearest that, so a bond may cross the cell's edge. An IAO charge is an atom's charge in our DFT code's intrinsic atomic orbitals.", "the_site_in_the_clean_stack_in_HSE06": {"atoms": [{"atom": "O112", "bonds_angstrom": ["Al 1.727", "Al 1.799", "Al 1.816"], "bond_angles_degrees": [103.4, 120.7, 131.2], "iao_charge": -0.92}], "distances_between_its_neighbours_angstrom": [2.84, 3.06, 3.23]}, "band_edges_eV": {"HSE06": {"In₀.₅Ga₀.₅As": {"valence": 0.0, "conduction": 0.52}, "amorphous Al₂O₃": {"valence": -3.66, "conduction": 1.78}}, "HISS": {"In₀.₅Ga₀.₅As": {"valence": 0.0, "conduction": 0.84}, "amorphous Al₂O₃": {"valence": -4.26, "conduction": 2.25}}, "TASK": {"In₀.₅Ga₀.₅As": {"valence": 0.0, "conduction": 0.83}, "amorphous Al₂O₃": {"valence": -3.39, "conduction": 2.73}}, "r²SCAN": {"In₀.₅Ga₀.₅As": {"valence": 0.0, "conduction": 0.19}, "amorphous Al₂O₃": {"valence": -3.03, "conduction": 1.34}}, "G₀W₀ from HSE06, in the bulk crystal, on HSE06's scale, with no like correction to the defect's levels": {"known_error": "G₀W₀'s edges aren't shown to be better than the hybrids'. It has no vertex terms or vibrations, its gap of Si is 1.41 eV, or 26% over the 1.12 measured at room temperature, and a start from r²SCAN made seven crystals' gaps 6 to 15% narrower.", "In₀.₅Ga₀.₅As": {"valence": -0.53, "conduction": 0.14}}}, "lowest held charges as the Fermi level rises through the gap of In₀.₅Ga₀.₅As": {"HSE06": ["0"], "HISS": ["0"], "TASK": ["0"], "r²SCAN": ["0"]}, "charge_states": [{"charge": "0", "formation_energy_eV": {"HSE06": 5.74, "HISS": 6.21, "r²SCAN": 6.02}, "in_HSE06": {"net_spin_moment_mu_B": 0, "atoms": [{"atom": "Al216", "bonds_angstrom": {"O238": 1.764, "O203": 1.819, "O126": 1.829, "Al115": 2.733}, "bond_angles_degrees": [95.0, 96.7, 96.8, 103.2, 110.5, 146.7], "iao_charge": 0.95, "iao_charge_in_the_clean_stack": 1.35}, {"atom": "Al115", "bonds_angstrom": {"O127": 1.771, "O175": 1.805, "As5": 2.552, "Al147": 2.648, "Al216": 2.733}, "iao_charge": 0.81, "iao_charge_in_the_clean_stack": 1.07}, {"atom": "Al147", "bonds_angstrom": {"O241": 1.863, "O193": 1.925, "O205": 1.963, "As5": 2.494, "Al115": 2.648}, "iao_charge": 0.87, "iao_charge_in_the_clean_stack": 1.13}], "distances_across_the_defect_angstrom": {"Al115–Al147": 2.65, "Al216–Al115": 2.73, "Al216–Al147": 2.84}, "new_bonds_angstrom": {"Al115–Al216": 2.73}, "largest_move_of_a_host_atom_angstrom": {"within 5 Å": 0.3, "beyond": 0.06}, "included_correction_for_periodic_images_eV": 0.0, "near_atoms_angstrom": {"Al216": [-0.34, 0.16, -1.43], "Al115": [-1.15, 0.28, 1.18], "Al147": [0.98, -1.21, 0.68], "O193": [2.29, -0.02, -0.09], "O126": [-0.04, 1.96, -1.59], "O127": [-2.42, -0.71, 0.45], "O175": [-1.44, 2.02, 0.8], "O205": [-0.38, -2.62, 0.56], "O203": [0.95, -0.37, -2.6], "Al142": [-0.15, 2.83, -0.06], "O238": [-1.94, -0.05, -2.14], "As5": [0.52, -0.39, 2.99], "Al122": [2.57, -0.34, -1.84], "Al169": [2.75, 1.72, -0.16], "O227": [1.56, 2.93, 0.34], "O241": [2.11, -2.63, 0.25], "Al144": [-2.18, -2.58, 0.19]}}, "change of HSE06's formation energy in a cell of twice the area, eV": 0.01}], "to_add_to_HSE06's_formation_energies_eV": {"with O from amorphous Al₂O₃ that is in equilibrium with the element Al": -5.0}, "charges_tried_and_not_held": {"r²SCAN": {"+2": "the charge or a change of bonds went elsewhere in the stack", "+1": "the charge or a change of bonds went elsewhere in the stack", "−1": "an electron lay in the stack's own empty states, wholly or in part", "−2": "the charge or a change of bonds went elsewhere in the stack"}}, "agreement_of_the_functionals": {"formation_energies_of_one_sign": "1 of 1"}, "run_times": ["r²SCAN relaxation in our DFT code, 13 runs (246 to 247 atoms): 162 to 2,226 s each on 16 vCPUs (AMD EPYC, Intel Xeon).", "search of the defect's forms with the learned potential PET-MAD, 2 runs (246 atoms): 195 to 249 s each on 16 vCPUs (AMD EPYC).", "r²SCAN single point with a search for lower states in our DFT code, 2 runs (246 to 247 atoms): 108 to 131 s each on 32 vCPUs (AMD EPYC).", "r²SCAN rough single points on the proposed forms in our DFT code, 3 runs (246 atoms): 167 to 442 s each on 16 vCPUs (AMD EPYC, Intel Xeon).", "relaxations with a learned potential, and not DFT, 2 runs (246 atoms): 7 to 14 s each on one shared H100.", "HSE06 relaxation in our DFT code, 2 runs (246 to 247 atoms): 280 to 306 s each on 32 vCPUs (AMD EPYC, Intel Xeon).", "HSE06 single point with a search for lower states in our DFT code (247 atoms): 54 s on one H200.", "HSE06 single point with a search for lower states in our DFT code (246 atoms): 53 s on one H100.", "HISS single point with a search for lower states in our DFT code (246 atoms): 74 s on one H100.", "HISS single point with a search for lower states in our DFT code (247 atoms): 81 s on one H200.", "TASK single point with a search for lower states in our DFT code (246 atoms): 15 s on one H100.", "TASK single point with a search for lower states in our DFT code (247 atoms): 102 s on 32 vCPUs (AMD EPYC).", "HSE06 relaxation in our DFT code (494 atoms): 60 s on one H200.", "HSE06 relaxation in our DFT code (493 atoms): 62 s on one H100."]}